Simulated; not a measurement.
{"step": "SiH2N(CH3)2* → SiHN(CH3)2* + H*", "face": "NiSi₂(111)", "about": "Part of a network of reactions for the thermal atomic layer deposition of NiSi2 on itself. The slab was cut from the crystal at rev-vdW-DF2's lattice (a = 5.437 Å), and is 10.9 Å thick, with its lowest 50% of atoms held and Si outermost. In rev-vdW-DF2 it had the lowest surface energy of 18 endings of 9 low-index faces that aren't polar, each in its smallest cell, at chemical potentials midway between those of the film's equilibria with its two neighbouring solids. In rev-vdW-DF2's tests of this slab with Cl, CO and an adatom, a finer k-mesh than the energies' moved an energy of adsorption by up to 0.02 eV (2.5%), a wider cell (where the site was the same) by 0.009 eV (1.1%), and more held layers by 0.01 eV (1.2%), where the percentages are of those energies' mean size.", "method": "Plane-wave PAW DFT in our DFT code. rev-vdW-DF2 made the structures and vibrations, from starts that learned potentials proposed, and r²SCAN+rVV10, optB88-vdW and RPBE are single points on those structures. optB88-vdW is close kin to rev-vdW-DF2, so their agreement shows little, and RPBE has no dispersion, so it binds large fragments too weakly. A star marks what is adsorbed. Each fragment is alone in its cell on a clean face, where a film that grows is crowded and rough. Energies are electronic, with no zero-point energy unless they say so. The slab is Ni36Si72, with its lowest 54 atoms held, in a cell of 1.15 nm² by 30 Å, with a dipole correction. Its k-mesh is 2×2 shifted for structures and 3×3 shifted for energies, which are extrapolated from a Gaussian smearing of 0.2 eV. Each energy had a search for lower electronic states. rev-vdW-DF2's also tested for a magnet, and the other methods have spin only where it found one. Wavenumbers are with the slab held still, so by the reduced mass the stretch of a bond to one of its atoms is too low, by up to about half where that atom is much the lighter. Reactants and products are each at their lowest found, and apart, from runs that aren't among those timed here. Atoms count as bonded within 1.22 times the sum of their covalent radii plus 0.1 Å, and hollows of different stacking aren't told apart.", "search": "The learned potential PET-MAD began 18 scans and 40 guesses with the bonds half made, and refined the lowest, which it also tried at 24 other places. Another learned potential climbed from 32 copies of the lowest tops. DFT tried 2 of the lowest paths, and a lower one may exist. Moves between sites and conformers are taken to be faster than the step. One calculator jumped between all these structures, which is the likely cause of any warning on its trajectory's energy.", "known_errors": ["Against 15 barriers of small molecules on Ru, Rh, Ir and NiAl, derived from measurements (three are those of functionals that match molecular beams, one of them RPBE), the mean absolute error was 0.41 eV (46% of the mean size) in rev-vdW-DF2, 0.50 (55%) in r²SCAN+rVV10, 0.35 (39%) in optB88-vdW and 0.16 (18%) in RPBE. On average rev-vdW-DF2 put the 7 from the gas 0.56 eV (77%) too low, the 5 splittings on the surface 0.29 eV (31%) too low and the 3 recombinations 0.28 eV (22%) too high. In rev-vdW-DF2, 29 differences between them of over 0.2 eV (0.87 on average) were 58% off, and 86% had the right sign. So rev-vdW-DF2 missed our pass mark (0.2 eV and 25%, with differences under 50% off and 85% right in sign). RPBE met it. Trends between faces are barely tested. No measured case had a halogen, a precursor or a large ligand, or was on Mo or a silicide.", "A random 162 steps were searched again on PET-MAD alone, about three times as hard and from another seed. In rev-vdW-DF2 its top was over 0.1 eV lower (about 14% of a typical barrier) in 24, and that much higher in 11. Only 10 of the lower ones were converged saddles that lead to the products, and those were at most 0.5 eV lower.", "As a test of the program alone, VASP made r²SCAN+rVV10 single points on the same structures for 1099 steps of smaller fragments without spin. Its barriers differed from our DFT code's by a mean 0.004 eV (0.6% of their mean size), and by at most 0.03."], "outcome": "The top is a saddle that was converged on DFT's forces, with a negative curvature along its mode. DFT relaxations from its two sides gave the structures before and after it. Those could stop at 0.05 eV/Å, so either may be a shelf and no true minimum.", "top_above_the_reactants_eV": {"rev-vdW-DF2": 0.63, "r²SCAN+rVV10": 0.64, "optB88-vdW": 0.71, "RPBE": 0.63, "range": "0.08 eV, 12% of their mean size (0.08 eV without RPBE)"}, "reaction_energy_eV": {"rev-vdW-DF2": -0.11, "r²SCAN+rVV10": -0.23, "optB88-vdW": -0.06, "RPBE": -0.13, "range": "0.17 eV, 128% of their mean size (0.17 eV without RPBE)", "signs": "agree"}, "rates": {"about": "By transition-state theory, at kT/h over the highest in free energy of the top and the two sides, with no tunnelling, diffusion or count of equivalent paths. Where two fragments meet, a constant is per site, and is to be multiplied by both coverages. The adsorbate's atoms vibrate harmonically on a rigid slab, with imaginary modes and those under 50 cm⁻¹ raised to that, which understates the entropy of what is loosely bound.", "°C": [200, 300, 400], "forward": {"rev-vdW-DF2_zero_point_change_to_the_top_eV": -0.09, "rev-vdW-DF2_prefactor_over_the_top_at_300_°C_per_s": "6.9e+12", "log10_rate_constant_per_s": {"rev-vdW-DF2": [7.1, 8.1, 8.9], "r²SCAN+rVV10": [6.9, 8.0, 8.8], "optB88-vdW": [6.1, 7.3, 8.2], "RPBE": [7.1, 8.1, 8.9], "range": [1.0, 0.8, 0.7], "range_without_RPBE": [1.0, 0.8, 0.7]}}, "backward": {"rev-vdW-DF2_zero_point_change_to_the_top_eV": -0.04, "rev-vdW-DF2_prefactor_over_the_top_at_300_°C_per_s": "8.1e+12", "log10_rate_constant_per_s": {"rev-vdW-DF2": [5.4, 6.8, 7.7], "r²SCAN+rVV10": [4.1, 5.6, 6.7], "optB88-vdW": [5.1, 6.5, 7.4], "RPBE": [5.3, 6.6, 7.6], "range": [1.3, 1.2, 1.0], "range_without_RPBE": [1.3, 1.2, 1.0]}}}, "in_rev-vdW-DF2": {"apart": {"SiH2N(CH3)2*": "N to 1 Si; Si to 1 Si", "SiHN(CH3)2*": "N to 1 Si; Si to 1 Ni and 2 Si", "H*": "H to 1 Si"}, "along_the_path": {"before": {"eV_against_the_top_on_the_structures_mesh": -0.59, "parting_Si10–H12_Å": 1.5, "bonded": "N to 1 Si; Si to 1 Ni and 2 Si"}, "top": {"eV_against_the_top_on_the_structures_mesh": 0.0, "parting_Si10–H12_Å": 1.67, "bonded": "N to 1 Si; Si to 1 Ni and 3 Si; H to 1 Si"}, "after": {"eV_against_the_top_on_the_structures_mesh": -0.56, "parting_Si10–H12_Å": 2.92, "bonded": "N to 1 Si; Si to 1 Ni and 2 Si; H to 1 Si"}}, "at_the_top": {"bonds_to_the_slab_Å": {"N5–Si(s)": [2.03], "Si10–Ni(s)": [2.24], "Si10–Si(s)": [2.65, 2.67, 2.84], "H12–Si(s)": [1.82]}, "own_bonds_Å": {"C1–N5": 1.49, "N5–C6": 1.49, "N5–Si10": 1.87, "Si10–H11": 1.5, "Si10–H12": 1.67}, "bader_charge_e": -0.21, "bader_charges_e": {"C1": 0.28, "N5": -1.49, "C6": 0.27, "Si10": 1.78}, "work_function_eV": {"clean": 4.74, "with_it": 3.76}, "d_band_centre_of_the_bonded_atoms_when_clean_eV": -2.67, "largest_move_of_a_slab_atom_Å": 0.13, "wavenumbers_cm-1": "249i 87 111 148 188 210 227 246 271 300 373 422 521 557 711 874 967 1004 1075 1096 1147 1205 1305 1389 1415 1416 1423 1437 1443 2082 2919 2923 2999 3001 3007 3020", "structure_Å": "C1 0.00 0.00 2.75; H2 0.99 -0.48 2.86; H3 -0.67 -0.70 2.24; H4 -0.41 0.24 3.75; N5 0.14 1.25 1.96; C6 1.08 2.17 2.66; H7 0.71 2.36 3.68; H8 1.15 3.13 2.11; H9 2.08 1.72 2.70; Si10 -1.46 2.10 1.51; H11 -1.89 2.79 2.77; H12 -2.60 0.90 1.69; Si(s) 0.65 0.92 0.02; Ni(s) -1.33 2.03 -0.72; Si(s) -3.28 0.85 0.01; Si(s) -1.27 4.33 0.10"}}, "run_times": ["a search for a fragment's poses with the learned potential PET-MAD (120 atoms): 957 s on 16 vCPUs (AMD EPYC).", "a search for a step's saddles with the learned potential PET-MAD (120 atoms): 2,283 s on 16 vCPUs (Intel Xeon).", "rev-vdW-DF2 search for a saddle and its ends in our DFT code, with the learned potential PET-MAD choosing the steps (120 atoms): 3,966 s on 16 vCPUs (Intel Xeon).", "rev-vdW-DF2 relaxation of a slab in our DFT code (108 atoms): 33 s on 16 vCPUs (AMD EPYC).", "rev-vdW-DF2 single point on a slab in our DFT code, with a search for lower electronic states, 3 runs (108 to 120 atoms): 26 to 335 s each on 16 vCPUs (AMD EPYC).", "r²SCAN+rVV10 single point on a slab in our DFT code, with a search for lower electronic states, 2 runs (108 to 120 atoms): 154 to 235 s each on 16 vCPUs (AMD EPYC).", "optB88-vdW single point on a slab in our DFT code, with a search for lower electronic states, 2 runs (108 to 120 atoms): 47 to 97 s each on 16 vCPUs (AMD EPYC).", "RPBE single point on a slab in our DFT code, with a search for lower electronic states, 2 runs (108 to 120 atoms): 34 to 60 s each on 16 vCPUs (AMD EPYC, Intel Xeon).", "searches for saddles and their ends with a learned potential, and not DFT (120 atoms): 19 s on one shared H100.", "rev-vdW-DF2 force constants of an adsorbate by finite differences in our DFT code, 2 runs (120 atoms): 688 to 1,887 s each on 16 vCPUs (AMD EPYC, Intel Xeon)."]}